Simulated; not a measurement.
{"step": "NO* → N* + O*", "face": "Al₃Sc(111)", "about": "Part of a network of reactions for the thermal atomic layer deposition of Al3Sc on itself. The slab was cut from the crystal at rev-vdW-DF2's lattice (a = 4.094 Å), and is 7.3 Å thick, with its lowest 50% of atoms held and Al and Sc outermost. In rev-vdW-DF2 it had the lowest surface energy of 9 endings of 5 low-index faces that aren't polar, each in its smallest cell, at chemical potentials midway between those of the film's equilibria with its two neighbouring solids. In rev-vdW-DF2's tests of this slab with Cl, CO and an adatom, a finer k-mesh than the energies' moved an energy of adsorption by up to 0.03 eV (2.3%), a wider cell (where the site was the same) by 0.04 eV (2.8%), and more held layers by 0.11 eV (7.6%), where the percentages are of those energies' mean size.", "method": "Plane-wave PAW DFT in our DFT code. rev-vdW-DF2 made the structures and vibrations, from starts that learned potentials proposed, and r²SCAN+rVV10, optB88-vdW and RPBE are single points on those structures. optB88-vdW is close kin to rev-vdW-DF2, so their agreement shows little, and RPBE has no dispersion, so it binds large fragments too weakly. A star marks what is adsorbed. Each fragment is alone in its cell on a clean face, where a film that grows is crowded and rough. Energies are electronic, with no zero-point energy unless they say so. The slab is Al48Sc16, with its lowest 32 atoms held, in a cell of 1.16 nm² by 22.5 Å, with a dipole correction. Its k-mesh is 2×2 shifted for structures and 3×3 shifted for energies, which are extrapolated from a Gaussian smearing of 0.2 eV. Each energy had a search for lower electronic states. rev-vdW-DF2's also tested for a magnet, and the other methods have spin only where it found one. Wavenumbers are with the slab held still, so by the reduced mass the stretch of a bond to one of its atoms is too low, by up to about half where that atom is much the lighter. Reactants and products are each at their lowest found, and apart, from runs that aren't among those timed here. Atoms count as bonded within 1.22 times the sum of their covalent radii plus 0.1 Å, and hollows of different stacking aren't told apart.", "search": "The learned potential PET-MAD began 18 scans and 40 guesses with the bonds half made, and refined the lowest, which it also tried at 24 other places. Another learned potential climbed from 32 copies of the lowest tops. DFT tried 3 of the lowest paths, and a lower one may exist. Moves between sites and conformers are taken to be faster than the step. One calculator jumped between all these structures, which is the likely cause of any warning on its trajectory's energy.", "known_errors": ["Against 15 barriers of small molecules on Ru, Rh, Ir and NiAl, derived from measurements (three are those of functionals that match molecular beams, one of them RPBE), the mean absolute error was 0.41 eV (46% of the mean size) in rev-vdW-DF2, 0.50 (55%) in r²SCAN+rVV10, 0.35 (39%) in optB88-vdW and 0.16 (18%) in RPBE. On average rev-vdW-DF2 put the 7 from the gas 0.56 eV (77%) too low, the 5 splittings on the surface 0.29 eV (31%) too low and the 3 recombinations 0.28 eV (22%) too high. In rev-vdW-DF2, 29 differences between them of over 0.2 eV (0.87 on average) were 58% off, and 86% had the right sign. So rev-vdW-DF2 missed our pass mark (0.2 eV and 25%, with differences under 50% off and 85% right in sign). RPBE met it. Trends between faces are barely tested. No measured case had a halogen, a precursor or a large ligand, or was on Mo or a silicide.", "A random 162 steps were searched again on PET-MAD alone, about three times as hard and from another seed. In rev-vdW-DF2 its top was over 0.1 eV lower (about 14% of a typical barrier) in 24, and that much higher in 11. Only 10 of the lower ones were converged saddles that lead to the products, and those were at most 0.5 eV lower.", "As a test of the program alone, VASP made r²SCAN+rVV10 single points on the same structures for 1099 steps of smaller fragments without spin. Its barriers differed from our DFT code's by a mean 0.004 eV (0.6% of their mean size), and by at most 0.03."], "outcome": "The top is a saddle that was converged on DFT's forces, with a negative curvature along its mode. DFT relaxations from its two sides gave the structures before and after it. Those could stop at 0.05 eV/Å, so either may be a shelf and no true minimum.", "top_above_the_reactants_eV": {"rev-vdW-DF2": 0.22, "r²SCAN+rVV10": 0.27, "optB88-vdW": 0.15, "RPBE": 0.35, "range": "0.20 eV, 81% of their mean size (0.12 eV without RPBE)"}, "reaction_energy_eV": {"rev-vdW-DF2": -3.55, "r²SCAN+rVV10": -3.76, "optB88-vdW": -3.72, "RPBE": -3.31, "range": "0.45 eV, 13% of their mean size (0.21 eV without RPBE)", "signs": "agree"}, "rates": {"about": "By transition-state theory, at kT/h over the highest in free energy of the top and the two sides, with no tunnelling, diffusion or count of equivalent paths. Where two fragments meet, a constant is per site, and is to be multiplied by both coverages. The adsorbate's atoms vibrate harmonically on a rigid slab, with imaginary modes and those under 50 cm⁻¹ raised to that, which understates the entropy of what is loosely bound.", "°C": [200, 300, 400], "forward": {"rev-vdW-DF2_zero_point_change_to_the_top_eV": -0.05, "rev-vdW-DF2_prefactor_over_the_top_at_300_°C_per_s": "9.1e+12", "log10_rate_constant_per_s": {"rev-vdW-DF2": [11.1, 11.5, 11.8], "r²SCAN+rVV10": [10.6, 11.1, 11.4], "optB88-vdW": [11.8, 12.1, 12.3], "RPBE": [9.7, 10.4, 10.8], "range": [2.1, 1.7, 1.5], "range_without_RPBE": [1.2, 1.0, 0.9]}}, "backward": {"rev-vdW-DF2_zero_point_change_to_the_top_eV": -0.06, "rev-vdW-DF2_prefactor_over_the_top_at_300_°C_per_s": "2.0e+13", "log10_rate_constant_per_s": {"rev-vdW-DF2": [-26.2, -19.3, -14.4], "r²SCAN+rVV10": [-29.1, -21.6, -16.4], "optB88-vdW": [-27.3, -20.2, -15.2], "RPBE": [-25.1, -18.4, -13.6], "range": [4.0, 3.2, 2.8], "range_without_RPBE": [2.9, 2.3, 2.0]}}}, "in_rev-vdW-DF2": {"apart": {"NO*": "N to 2 Al and 1 Sc; O to 1 Sc", "N*": "N to 2 Al and 1 Sc", "O*": "O to 2 Al and 1 Sc"}, "along_the_path": {"before": {"eV_against_the_top_on_the_structures_mesh": -0.01, "parting_N1–O2_Å": 1.55, "bonded": "N to 2 Al and 1 Sc; O to 1 Al and 1 Sc"}, "top": {"eV_against_the_top_on_the_structures_mesh": 0.0, "parting_N1–O2_Å": 1.64, "bonded": "N to 2 Al and 1 Sc; O to 1 Al and 1 Sc"}, "after": {"eV_against_the_top_on_the_structures_mesh": -3.8, "parting_N1–O2_Å": 3.23, "bonded": "N to 2 Al and 1 Sc; O to 2 Al and 1 Sc"}}, "at_the_top": {"bonds_to_the_slab_Å": {"N1–Al(s)": [1.84, 2.04], "N1–Sc(s)": [2.14], "O2–Al(s)": [1.93], "O2–Sc(s)": [2.03]}, "own_bonds_Å": {"N1–O2": 1.64}, "bader_charge_e": -2.42, "bader_charges_e": {"N1": -1.4, "O2": -1.02}, "work_function_eV": {"clean": 4.43, "with_it": 4.59}, "d_band_centre_of_the_bonded_atoms_when_clean_eV": 1.95, "largest_move_of_a_slab_atom_Å": 0.33, "wavenumbers_cm-1": "313i 197 306 308 442 606", "structure_Å": "N1 0.00 0.00 0.89; O2 1.60 0.16 1.25; Sc(s) 1.36 -1.24 -0.20; Al(s) -1.44 -1.26 0.19; Al(s) -0.32 1.56 -0.03; Al(s) 2.69 1.33 0.17"}}, "run_times": ["a search for a fragment's poses with the learned potential PET-MAD (66 atoms): 141 s on 16 vCPUs (AMD EPYC).", "a search for a step's saddles with the learned potential PET-MAD (66 atoms): 1,415 s on 16 vCPUs (Intel Xeon).", "rev-vdW-DF2 search for a saddle and its ends in our DFT code, with the learned potential PET-MAD choosing the steps, 2 runs (66 atoms): 184 to 1,602 s each on 16 vCPUs (AMD EPYC, Intel Xeon).", "rev-vdW-DF2 relaxation of a slab in our DFT code (64 atoms): 17 s on 16 vCPUs (AMD EPYC).", "rev-vdW-DF2 single point on a slab in our DFT code, with a search for lower electronic states, 3 runs (64 to 66 atoms): 12 to 121 s each on 16 vCPUs (AMD EPYC).", "r²SCAN+rVV10 single point on a slab in our DFT code, with a search for lower electronic states, 2 runs (64 to 66 atoms): 69 to 101 s each on 16 vCPUs (AMD EPYC, Intel Xeon).", "optB88-vdW single point on a slab in our DFT code, with a search for lower electronic states, 2 runs (64 to 66 atoms): 29 to 30 s each on 16 vCPUs (AMD EPYC).", "RPBE single point on a slab in our DFT code, with a search for lower electronic states, 2 runs (64 to 66 atoms): 14 to 25 s each on 16 vCPUs (AMD EPYC).", "searches for saddles and their ends with a learned potential, and not DFT (66 atoms): 22 s on one shared H100.", "rev-vdW-DF2 force constants of an adsorbate by finite differences in our DFT code (66 atoms): 90 s on 16 vCPUs (AMD EPYC)."]}